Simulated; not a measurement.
{"formula": "YbRe3O12", "space_group": "P6_3/m", "property": "relaxed structure and formation energy", "method": {"name": "r²SCAN", "program": "dft", "known_error": "On oxides and halides in our tests, it missed measured formation enthalpies by 0.07 eV per atom and volumes by 1% on average. Its competing phases and elements may have used any of our builds. Put on one zero, their energies agreed within 0.13 meV per atom in nine of ten, but about one magnetic run in fifty ended in another state."}, "notes": ["A learned potential took the relaxation's first steps, and DFT finished it. No distortion of lower symmetry was looked for, except any that an order of spins or orbitals brings, so the crystal may be unstable against one.", "The values with spin–orbit coupling rest on a further run, with no atom moved and the spins started along c. All the others leave it out.", "The hull is built from a list of measured and predicted phases of these elements, in the same method. Most of those were relaxed by a learned potential and then loosely by DFT, which in a few left the potential's cell as it was.", "In our tests the cohesive energies of 22 transition metals missed by 0.4 eV per atom on average, and a compound carries its elements' errors in proportion.", "A label such as O1 counts that element's sites, in the structure's order.", "The formation energy is relative to fcc Yb, hcp Re and O₂ molecules.", "r²SCAN binds trivalent Yb too weakly, by about 0.6 eV for each Yb atom beyond its usual error, and divalent YbCl₂ by 0.4, in our tests against measurement. It also puts Yb's filled 4f levels too high, which narrows the gap of a compound of divalent Yb or closes it.", "Beside the open 4f shell of trivalent Ce, Eu or Yb, the gap in r²SCAN usually opens at the 4f levels, and was 4 to 8 times too narrow in our tests on five oxides.", "With spin–orbit coupling a gap in r²SCAN is usually too narrow, so it needn't be nearer the real one than the gap without.", "r²SCAN can choose the wrong magnetic order, or give one to a crystal that really has none."], "caution": "Some of these results are doubtful; see the notes after them.", "structure": {"cell": {"a": 9.995, "c": 6.041}, "sites": [["Yb", "2c", "1/3", "2/3", 0.25], ["Re", "6h", 0.3969, 0.0922, 0.25], ["O", "6h", 0.1073, 0.4008, 0.25], ["O", "6h", 0.2754, 0.165, 0.25], ["O", "12i", 0.1576, 0.6427, 0.5169]], "relaxed_in": "r²SCAN", "before_relaxation": {"source": "a calculated one from the Materials Project", "space_group": "P6_3/m", "cell": {"a": 10.241, "c": 6.24}, "sites": [["Yb", "2c", "1/3", "2/3", 0.25], ["Re", "6h", 0.3922, 0.0894, 0.25], ["O", "6h", 0.1087, 0.4004, 0.25], ["O", "6h", 0.2688, 0.1589, 0.25], ["O", "12i", 0.1566, 0.6486, 0.5207]]}}, "values": {"formation_energy_eV_per_atom": -2.059, "energy_above_hull_meV_per_atom": 0, "cohesive_energy_eV_per_atom": 5.73, "band_gap_eV": 0.92, "gap_is_direct": false, "least_direct_gap_eV": 0.94, "density_g_per_cm3": 5.87, "volume_Å3_per_atom": 16.33, "magnetic_order": "ferromagnetic", "kind_of_order_is_decided_in_this_method": false, "net_moment_μB_per_formula_unit": 1.0, "formation_energy_with_spin_orbit_eV_per_atom": -2.053, "band_gap_with_spin_orbit_eV": 0.73, "dimensions_of_bonding": 3, "is_polar": false, "nearest_neighbours_Å": {"Re–O": 1.7, "Yb–O": 2.31}, "neighbours": {"Yb": "9 O (6 at 2.31 and 3 at 2.48 Å) [YbO₉ tricapped trigonal prism]", "Re": "4 O (1 at 1.70, 1 at 1.73 and 2 at 1.74 Å) [ReO₄ tetrahedron]", "O1": "1 Re at 1.73 Å and 1 Yb at 2.48 Å", "O2": "1 Re at 1.70 Å", "O3": "1 Re at 1.74 Å and 1 Yb at 2.31 Å"}, "shortest_distances_of_other_pairs_Å": {"Yb–Re": 3.96}, "lowest_mixture_of_other_formulas": [{"formula": "YbRe2O8", "space_group": "P-3m1", "share_of_atoms": 0.688, "formation_energy_eV_per_atom": -2.177, "structure_is_by_analogy": true}, {"formula": "Re2O7", "space_group": "P2_12_12_1", "share_of_atoms": 0.281, "formation_energy_eV_per_atom": -1.64, "structure_is_from": "the Materials Project"}, {"formula": "O2", "space_group": "C2/m", "share_of_atoms": 0.031, "formation_energy_eV_per_atom": -0.028, "structure_is_from": "the Materials Project"}], "energy_above_that_mixture_meV_per_atom": -100}, "measured": ["Measured: volume 16.42 Å³/atom (diffraction)."], "notes_on_the_results": {"notes": ["Through its 9 O, Yb shares corners with 9 Re. Through its 4 O, Re shares corners with 3 Yb.", "Learned potentials relaxed some other structures of this formula and put them higher, and DFT didn't calculate them. The nearest is in space group R3c, and is estimated to lie about 75 meV per atom higher.", "The relaxed crystal is itself among the listed phases, one from the Materials Project, and the Materials Project or the COD lists a sample in its space group.", "The magnetic order is undecided, since the lowest states are too close to rank with confidence.", "A distortion to a lower symmetry shifts atoms by up to 0.02 Å, which is averaged out in the structure that is given. Before that averaging, Yb has 9 O at 2.30 to 2.51 Å.", "The band gap is indirect, from Γ to M. Both edges of the gap belong to the minority spin. The least direct gap within one spin lies at a point near k = (0.2, 0.08, 0). Here k is in the reciprocal axes of the conventional cell.", "Its band edges weren't searched for again with spin–orbit coupling, so its gap with that may be too wide."]}, "run_times": {"relaxation_and_ground_state": ["The learned potential PET-MAD, first guess at the structure, which DFT may not use (32 atoms): 15 s on 4 vCPUs (AMD EPYC).", "r²SCAN single point, 5 runs (32 atoms, spin-polarised): from 70 s (36 k-points, light settings) to 4.2 min (4×4×4 k-mesh, light settings) on 16 vCPUs (AMD EPYC), summing to 14 min.", "r²SCAN single point (32 atoms, 36 k-points, light settings): 24 s on 4 vCPUs (AMD EPYC).", "r²SCAN relaxation (32 atoms, 45 k-points, spin-polarised, 8 steps): 4.2 min on 16 vCPUs (AMD EPYC).", "r²SCAN single point, 8 runs (spin-polarised): from 33 s (64 atoms, 18 k-points, light settings) to 2.0 min (64 atoms, 40 k-points) on 16 vCPUs (AMD EPYC), summing to 9.6 min.", "r²SCAN relaxation (64 atoms, 24 k-points, spin-polarised, 5 steps): 92 s on 16 vCPUs (AMD EPYC).", "r²SCAN single point with band energies, 3 runs (32 atoms, spin-polarised): from 29 s (24 k-points, bands at 18 k-points) to 73 s (80 k-points, bands at 94 k-points) on 16 vCPUs (AMD EPYC), summing to 2.9 min.", "r²SCAN+SOC single point with band energies (32 atoms, 24 k-points, bands at 18 k-points): 1.8 min on 16 vCPUs (AMD EPYC).", "Together these used 9.0 vCPU-hours."]}}